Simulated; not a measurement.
{"formula": "CaMg(AsO4)F", "space_group": "C2/c", "property": "second-order optical susceptibility", "method": {"name": "the symmetry of the structure as r²SCAN relaxed it, within 0.03 Å", "program": "dft", "known_error": "It is exact for that structure, but the relaxation can lose a weak distortion, and can't find one that the starting structure's symmetry forbids."}, "notes": ["The remaining notes are on the crystal's structure and ground state.", "The gap in r²SCAN is typically 20 to 30% too narrow, by our tests."], "values": {"powder_d_pm_per_V": 0.0, "largest_d_with_pump_and_harmonic_polarised_alike_pm_per_V": 0.0}, "structure": {"cell": {"a": 6.698, "b": 8.944, "c": 7.066, "beta": 113.42}, "sites": [["Ca", "4e", 0, 0.3322, 0.25], ["Mg", "4a", 0, 0, 0], ["As", "4e", 0, 0.6787, 0.25], ["O", "8f", 0.1133, 0.2152, 0.6203], ["O", "8f", 0.179, 0.438, 0.9231], ["F", "4e", 0, 0.0818, 0.25]], "relaxed_in": "r²SCAN", "starting_structure": "a calculated one from the Materials Project"}, "ground_state": {"method": "r²SCAN", "program": "dft", "energy_above_hull_meV_per_atom": 0, "magnetic_order": "none"}, "notes_on_the_results": {"notes": ["It is zero, since the crystal has an inversion centre.", "The remaining notes are on the crystal's structure and ground state.", "The crystal's relaxation began in space group Cc with 16 atoms in the primitive cell, and ended within 0.03 Å of the higher symmetry of space group C2/c."]}}